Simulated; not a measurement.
{"formula": "Sr6CaZr(BO3)6", "space_group": "R-3", "property": "elastic stiffness", "method": {"name": "r²SCAN, from the stresses under strains of about 1% with the atoms relaxed, at 0 K", "program": "dft", "known_error": "In our tests of r²SCAN on semiconductors and insulators without moments, the bulk modulus was typically 6% from the measured one (167 crystals), and the shear modulus 4%, mostly too high (57)."}, "notes": ["The constants are the independent ones, in Voigt's notation, with x along a and y in the plane of a and b.", "The first three moduli are a polycrystal's, as Hill's means of Reuss's and Voigt's bounds, and they give the sound speeds and the Debye temperature. The hydrostatic bulk modulus is a single crystal's, in the limit of zero pressure. The minimum conductivity is Cahill's estimate of what vibrations alone would carry in the same solid fully disordered, at high temperature, and isn't the crystal's.", "An elastically stable crystal can still have unstable vibrations.", "The remaining notes are on the crystal's structure and ground state.", "The gap in r²SCAN is typically 20 to 30% too narrow, by our tests."], "structure": {"cell": {"a": 12.298, "c": 9.349}, "sites": [["Sr", "18f", 0.0365, 0.4664, 0.3133], ["Ca", "3a", 0, 0, 0], ["Zr", "3b", 0, 0, 0.5], ["B", "18f", 0.0598, 0.1968, 0.2371], ["O", "18f", 0.006, 0.264, 0.1906], ["O", "18f", 0.0353, 0.8673, 0.1531], ["O", "18f", 0.0449, 0.1601, 0.3819]], "relaxed_in": "r²SCAN", "starting_structure": "a calculated one from the Materials Cloud three-dimensional crystals database, as copied in the data set Massive Atomic Diversity"}, "values": {"bulk_modulus_GPa": 66.3, "shear_modulus_GPa": 42.1, "young_modulus_GPa": 104, "poisson_ratio": 0.24, "elastically_stable": true, "elastic_constants_GPa": {"C11": 111, "C12": 33.4, "C13": 41.4, "C33": 150, "C44": 45.8, "C14": -3.1, "C15": 9.0}, "density_g_per_cm3": 4.11, "hydrostatic_bulk_modulus_GPa": 65.4, "bulk_modulus_bounds_GPa": [65.4, 67.2], "shear_modulus_bounds_GPa": [40.9, 43.2], "universal_anisotropy_index": 0.3, "bulk_over_shear_modulus": 1.58, "young_moduli_along_x_y_z_GPa": [91.9, 91.9, 127], "linear_compressibilities_along_x_y_z_per_TPa": [5.95, 5.95, 3.37], "longitudinal_sound_speed_km_per_s": 5.46, "transverse_sound_speed_km_per_s": 3.2, "mean_sound_speed_km_per_s": 3.55, "debye_temperature_K": 452, "minimum_lattice_thermal_conductivity_W_per_m_K": 1.2}, "ground_state": {"method": "r²SCAN", "program": "dft", "energy_above_hull_meV_per_atom": 0, "magnetic_order": "none"}, "run_times": {"this_property": ["r²SCAN relaxation in a fixed cell for the elastic constants, 5 runs (32 atoms, 54 k-points): from 14 s (4 steps) to 34 s (5 steps) on 16 vCPUs (AMD EPYC), summing to 2.2 min."]}}